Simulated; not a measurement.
{"formula": "Cu2AuGaS4", "space_group": "I-42m", "property": "band gap", "method": {"name": "HSE06, without phonons or spin–orbit coupling", "program": "dft", "known_error": "In our tests HSE06 closed several narrow gaps, of up to 0.3 eV, and an optical one of 0.75 eV. A zero can also be false where the real crystal has a lower symmetry."}, "notes": ["The calculation keeps the crystal's symmetry, so it could miss a gap that needs orbitals or charges to order, or atoms to pair."], "structure": {"cell": {"a": 5.402, "c": 10.474}, "sites": [["Cu", "4d", 0, 0.5, 0.25], ["Au", "2a", 0, 0, 0], ["Ga", "2b", 0, 0, 0.5], ["S", "8i", 0.2374, 0.2374, 0.367]], "relaxed_in": "r²SCAN", "starting_structure": "a calculated one from the Alexandria database"}, "values": {"band_gap_eV": 0.0, "band_gap_with_spin_orbit_eV": null}, "ground_state": {"method": "r²SCAN", "program": "dft", "energy_above_hull_meV_per_atom": 94, "band_gap_eV": 0.0, "band_gap_with_spin_orbit_eV": 0.0, "magnetic_order": "none"}, "notes_on_the_results": {"notes": ["HSE06 with spin–orbit coupling wasn't run, since so plain a metal would have no gap with it either."]}, "run_times": {"this_property": ["HSE06 single point with band energies (8 atoms, 5×5×5 k-mesh, bands at 10 k-points): 33 s on 16 vCPUs (Intel Xeon).", "HSE06 single point (8 atoms, 5×5×5 k-mesh): 26 s on 16 vCPUs (Intel Xeon).", "Together these used 16 vCPU-minutes."]}}